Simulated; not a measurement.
{"formula": "Li2CaPaF8", "space_group": "I-4", "property": "electric field gradients and quadrupole couplings", "method": {"name": "r²SCAN", "program": "dft", "known_error": "In our tests on 74 crystals, none a known magnet or with a U, 83 quadrupole couplings lay typically 10% from the measured ones, but small ones can be far off, and in four salts with nearly degenerate d orbitals Fe's Mössbauer splittings were mostly 1.6 to 3 times too large."}, "notes": ["The gradients are for atoms at rest. Vzz is the tensor's principal value of largest size. A coupling is the size of eQVzz/h, for the isotope's tabulated quadrupole moment Q (Stone, IAEA, INDC(NDS)-0833, 2021). A site's number counts its element's sites in the structure's order.", "Spin–orbit coupling is left out, which can move the gradients at and beside Pa. In our tests it moved some heavy elements' by next to nothing, and Bi's in Bi₂Se₃ by over half.", "The gradients are those of the magnetic state, whose order, uneven filling of the orbitals or slight distortion can give a site a gradient or an asymmetry that the structure's symmetry forbids. Where it makes a site's atoms differ, the largest is given. An NQR line leaves out the hyperfine field of that order, which would split it.", "The remaining notes are on the crystal's structure and ground state.", "Few compounds of Pa have been made, so a missing competing phase is likelier than usual.", "A partly filled 5f shell has several states in r²SCAN, and a calculation can end in one that is up to 0.1 eV per atom above the lowest, with another gap and another ranking of the magnetic orders.", "r²SCAN puts the filled 5f levels of protactinium too high and the empty ones too low, so the real gap may be much wider than r²SCAN's, as it was by 1.5 to 2 eV in our tests of three dioxides.", "With spin–orbit coupling a gap in r²SCAN is usually too narrow, so it needn't be nearer the real one than the gap without.", "r²SCAN can choose the wrong magnetic order, or give one to a crystal that really has none."], "caution": "Some of these results are doubtful; see the notes after them.", "values": {"sites": {"Li1": {"Vzz_1e21_V_per_m2": 0.103, "asymmetry": 0.0, "Vzz_axis": "along c", "isotope": "7Li", "quadrupole_coupling_size_MHz": 0.1, "highest_NQR_line_MHz": 0.05}, "Li2": {"Vzz_1e21_V_per_m2": 0.101, "asymmetry": 0.0, "Vzz_axis": "along c", "isotope": "7Li", "quadrupole_coupling_size_MHz": 0.098, "highest_NQR_line_MHz": 0.049}, "Ca": {"Vzz_1e21_V_per_m2": -0.69, "asymmetry": 0.0, "isotope": "43Ca", "quadrupole_coupling_size_MHz": 0.679, "highest_NQR_line_MHz": 0.146}, "Pa": {"Vzz_1e21_V_per_m2": null}, "F1": {"Vzz_1e21_V_per_m2": -2.73, "asymmetry": 0.88}, "F2": {"Vzz_1e21_V_per_m2": -2.58, "asymmetry": 0.85}}}, "structure": {"cell": {"a": 5.229, "c": 11.032}, "sites": [["Li", "2a", 0, 0, 0], ["Li", "2c", 0, 0.5, 0.25], ["Ca", "2b", 0, 0, 0.5], ["Pa", "2d", 0, 0.5, 0.75], ["F", "8g", 0.1575, 0.276, 0.9173], ["F", "8g", 0.1609, 0.7784, 0.3267]], "relaxed_in": "r²SCAN", "starting_structure": "a calculated one, made by putting other elements into a structure from the Materials Project or the Crystallography Open Database and relaxing it with the learned potential PET-OMat"}, "ground_state": {"method": "r²SCAN", "program": "dft", "energy_above_hull_meV_per_atom": 0, "magnetic_order": "ferromagnetic", "kind_of_order_is_decided_in_this_method": false}, "notes_on_the_results": {"notes": ["In 10²¹ V/m², Vzz comes out as −21.8 (asymmetry 0.00) at Pa. That isn't given as a value, since the f shell may be partly filled, and this calculation can't be relied on for which of its orbitals are filled.", "Where the asymmetry is near 1, Vzz's sign and axis say little.", "The remaining notes are on the crystal's structure and ground state.", "The ground state's moments on protactinium are the spins alone, without the orbital moments that spin–orbit coupling brings. The real moments on protactinium, and their order, may be quite different, or they may vanish.", "The magnetic order is undecided, since the lowest states are too close to rank with confidence."]}, "run_times": {"this_property": ["r²SCAN single point with electric field gradients (12 atoms, 256 k-points, spin-polarised): 72 s on 4 vCPUs (Intel Xeon)."]}}